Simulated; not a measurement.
{"formula": "FrFe(SO4)2", "space_group": "P-3", "property": "altermagnetism and spin splitting", "method": {"name": "r²SCAN+U (U = 2.5 eV on Fe)", "program": "dft", "known_error": "Its classing of a given order agreed with a second analysis for all 137 antiferromagnets in our tests, so it is as sure as the calculated order and structure."}, "notes": ["These values belong to the calculated collinear order, which may well not be the real one, and another order would have others.", "The values leave out spin–orbit coupling.", "The remaining notes are on the crystal's structure and ground state.", "Nearly all the compounds of Fr from which the hull is built are copies of like elements' compounds, so a missing competing phase is likelier than usual.", "In our tests on oxides, the gap in r²SCAN with a U missed measured ones by 0.5 eV on average, and was about as often too wide as too narrow.", "r²SCAN+U can choose the wrong magnetic order, or give one to a crystal that really has none."], "values": {"is_altermagnet": false, "largest_spin_moment_within_a_sphere_μB": 4.08}, "structure": {"cell": {"a": 4.927, "c": 9.048}, "sites": [["Fr", "1a", 0, 0, 0], ["Fe", "1b", 0, 0, 0.5], ["S", "2d", "1/3", "2/3", 0.3149], ["O", "2d", "1/3", "2/3", 0.1542], ["O", "6g", 0.0765, 0.3612, 0.37]], "relaxed_in": "r²SCAN+U (U = 2.5 eV on Fe)", "starting_structure": "a guess, made by putting other elements into another crystal's structure, with its cell estimated from like compounds, by learned potentials and a fit to DFT's volumes"}, "ground_state": {"method": "r²SCAN+U", "program": "dft", "energy_above_hull_meV_per_atom": 0, "magnetic_order": "antiferromagnetic"}, "notes_on_the_results": {"notes": ["In the calculated order, spins are opposed in 2/3 of the Fe–Fe pairs at 4.93 Å. The real crystal's pattern can be another.", "It isn't an altermagnet, since a translation takes one spin's atoms to the other's, which makes the two spins' bands the same at every k-point. None of the orders that were searched is one."]}}